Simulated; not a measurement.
{"formula": "Ag2BeGeSe4", "space_group": "I-4", "property": "point defect", "of": {"defect": "F on Se's site"}, "method": {"name": "HSE06 supercell at one k-point, with the atoms held where r²SCAN left them after a search in PBEsol, and corrected for its size", "program": "VASP 6.6.1, with our DFT code for the band gap and the permittivities, our DFT code for the step to the valence-band top, and pydefect 0.10.1 for the correction", "known_error": "Twenty donors' levels were 0.13 eV from measured ones on average, but the eight deeper than 0.1 eV were 0.3 off and the worst 1.2. Any check of this hybrid's levels against measurement, here or in the notes, used r²SCAN's step from the supercell's highest filled level to the valence-band top. None was repeated with the hybrid's own step, which is used here. That step is calculated in our DFT code, and is taken to be the same in VASP."}, "notes": ["Charges from +1 to −1 were calculated, in a supercell of 48 atoms whose images lie 10.7 Å apart. There, at one mean-value k-point, away from Γ, VASP relaxed nine defect structures with PBEsol, and then, with r²SCAN, the best at each charge that the defect held. A relaxation stops, often at its first step in the second functional, once it is predicted to gain under 4 meV more in the first or 8 meV in the second, and that gain is counted. One that runs out of steps may have up to 50 meV left. The size correction (after Kumagai and Oba) uses a static permittivity of 10.4 to 10.8 by axis.", "Only the nearest neighbours are listed, so longer bonds may be left out.", "The remaining notes are on the crystal's structure and ground state.", "r²SCAN puts Cu's and Ag's filled d levels too high, so such a compound's gap is typically 0.6 to 1.1 eV too narrow, and can close."], "structure": {"cell": {"a": 5.937, "c": 10.444}, "sites": [["Ag", "2a", 0, 0, 0], ["Ag", "2c", 0, 0.5, 0.25], ["Be", "2b", 0, 0, 0.5], ["Ge", "2d", 0, 0.5, 0.75], ["Se", "8g", 0.2022, 0.2414, 0.6183]], "relaxed_in": "r²SCAN", "starting_structure": "a calculated one from the Alexandria database"}, "values": {"host_band_gap_eV": 1.69, "stable_charges": [1, 0, -1], "transition_levels": [{"charges": "+1/0", "above_valence_band_eV": 0.57, "below_conduction_band_eV": 1.13}, {"charges": "0/-1", "above_valence_band_eV": 0.86, "below_conduction_band_eV": 0.84}]}, "ground_state": {"method": "r²SCAN", "program": "our DFT code", "energy_above_hull_meV_per_atom": 8, "magnetic_order": "none"}, "notes_on_the_results": {"notes": ["VASP then ran HSE06 on four of the defect's structures and on the perfect cell, with the atoms held. Those are the states that were stable in r²SCAN or might become so, and the hybrid hasn't tested any other charge. The valence-band top is the perfect cell's highest level, moved by HSE06's own step from its k-point to the true top, and the gap of 1.7 eV is HSE06's by our DFT code. The step from the perfect cell's highest filled level to the valence-band top is 0.22 eV, by two HSE06 runs in our DFT code on r²SCAN's structures: the perfect supercell at its one k-point, and the crystal's own cell on a k-mesh. Having only one k-point shifts that level, usually downwards through the exact exchange, and counting the step from it cancels that error.", "As the Fermi level rises through the gap, the defect's charge goes from +1 to 0, then −1. (+1/0) lies 0.57 eV above the valence-band top and 1.13 eV below the conduction-band bottom. (0/−1) lies 0.86 eV above the valence-band top and 0.84 eV below the conduction-band bottom.", "Counting from the valence-band top, the study from r²SCAN's energies, in the same gap, has (+1/0) at 0.53 eV; (0/−1) at 0.83 eV.", "At a charge of +1, it has 1 Be at 1.53 Å and 1 Ge at 2.28 Å, where Se had 1 Be at 2.24 Å, 1 Ge at 2.39 Å and 2 Ag at 2.65 Å (of which 2 Ag are now 3.81 to 3.88 Å away), and lies 0.8 Å off the site. At a charge of 0, with one unpaired electron and 63% of the atoms' spin on one Ge and two Se, it has 1 Be at 1.45 Å, where Se had 1 Be at 2.24 Å, 1 Ge at 2.39 Å and 2 Ag at 2.65 Å (of which 2 Ag are now 3.25 to 3.29 Å away and 1 Ge is now 2.79 Å away), and lies 0.7 Å off the site. At a charge of −1, it has 1 Be at 1.44 Å, where Se had 1 Be at 2.24 Å, 1 Ge at 2.39 Å and 2 Ag at 2.65 Å (of which 2 Ag are now 3.08 to 3.41 Å away and 1 Ge is now 2.83 Å away), and lies 1.0 Å off the site."]}, "run_times": {"this_property": ["Our DFT code, r²SCAN single point (8 atoms, 4×4×4 k-mesh): 5 s on 4 vCPUs (AMD EPYC 9R45).", "Our DFT code, HSE06 single point with band energies (8 atoms, 75 k-points, bands at 3 k-points): 54 s on 16 vCPUs (AMD EPYC).", "Our DFT code, r²SCAN single point with band energies (8 atoms, 5×5×5 k-mesh, bands at 4 k-points): 14 s on 4 vCPUs (AMD EPYC).", "Our DFT code, r²SCAN DFPT Γ-point phonons, permittivity and Born charges with their ground state (8 atoms, 128 k-points, 432-point k-mesh for the density and further k-points of its own for the field's response): 1.7 min on 16 vCPUs (Intel Xeon).", "pydefect, finite-size charge corrections, 13 runs: 2 to 4 s each on 4 vCPUs, summing to 33 s.", "Our DFT code, HSE06 single point of the perfect supercell for the step to the valence-band top (48 atoms, 1 k-point): 18 s on 16 vCPUs (Intel Xeon).", "Our DFT code, HSE06 single point with band edges for the step to the valence-band top (8 atoms, 125 k-points): 14 s on 16 vCPUs (Intel Xeon).", "Its runs, timed or not, include those on the perfect crystal, and the semilocal search for the defect's structures."]}}